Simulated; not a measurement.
{"material": "amorphous SiO₂/largely crystalline HfO₂ with an oxide layer of Tm", "family": "dipole layers between amorphous silica and largely crystalline hafnia", "design": {"dopant": "Tm", "codopant": null, "share": 50}, "added_cations_1e14_per_cm2": {"Tm": 7.26}, "method": "Learned potentials made this structure. NEP89 quenched the two films, and PET-MAD relaxed them, and then, with every mass set to 25 u, melted the middle of the stack at 5000 K, held it at 3200 K for 4.5 ps, cooled it to 1400 K in 9 ps and then to 100 K, and relaxed it. r²SCAN in our DFT code at 500 eV (PAW, Γ point, dipole correction) then relaxed it for up to 12 steps, towards 0.12 eV/Å. Atoms tagged 0 stayed where the potentials put them, and those tagged 2 moved as one body. The undoped stacks' and crystalline oxides' values were calculated beforehand in our DFT code, with the same PAW files. A threshold shift is the vacuum step of a blank, which is the same stack with a layer of HfO₂, less this stack's. The learned potential is poor for open 4f shells, so it melted Lu in place of Tm, and only the DFT relaxation tells the two apart. There Tm is trivalent, with its 4f electrons held in the core, so their levels are left out of the gap.", "check_against_measurements": "This method missed its check: for six elements, differences between mean shifts were 0.32 V off, where 0.25 was allowed and predicting no change gives 0.44. That supports a large change's direction, and not its size. The other quantities are unchecked. No measured shift was compared for Tm.", "limits": "There is no silicon channel, gate metal or fixed charge, and the layer was put at the interface by hand. The potentials have no explicit long-range electrostatics. PET-MAD's energies favour large dipoles more than r²SCAN's do, so it probably exaggerates differences between layers. The slab's free faces can set its gap. The melt's height is fixed by an assumed volume for each oxide, which the added thickness mostly repeats.", "note": "This is one small glass. Its step scatters from glass to glass by 0.6 to 1.2 V, depending on the layer, so only the mean of many is a prediction. A state's shares are as our DFT code divides it among the atoms, and another division would give other shares.", "caution": "Some of these results are doubtful; see the notes after them.", "zero_of_the_shifts": "The blank only adds HfO₂ to HfO₂, which should shift nothing, yet its vacuum step lies 0.26 ± 0.05 V from that of the stack with no layer, for an unknown cause. So the zero of these shifts is unsure by about that much, and those from the blank were mostly more negative than the measured ones.", "threshold_shift_of_all_cells_V": {"mean": -0.266, "standard_error": 0.083, "cells": 126, "mean_from_the_stack_with_no_layer": -0.01}, "r2SCAN": {"vacuum_step_hafnia_less_silica_eV": -2.789, "slab_gap_eV": 3.149, "highest_filled_state_shares": {"O": 0.95, "Si": 0.02, "Hf": 0.0, "Tm": 0.03}, "lowest_empty_state_shares": {"O": 0.38, "Si": 0.0, "Hf": 0.62, "Tm": 0.0}, "threshold_shift_V": 0.964, "largest_force_left_eV_per_angstrom": 0.084, "dopants": {"Tm": {"effective_coordination_number": 5.2, "oxygen_bond_angstrom": 2.207, "share_of_its_oxygens_on_Si": 0.61, "share_of_its_oxygens_on_Hf": 0.48}}, "Si_O_Si_bridges": 38, "oxygens_on_one_Si": 20, "O_O_bonds": 0}, "structure_from_the_learned_potentials": {"cell_angstrom": [10.5, 10.5, 29.0], "elements": "O Si O O O O O O Si Si O O O Si O O O Si O O Si O O O Si Si O Si Si Si Si O O O O O O Si Si O Si O Si O O O O O Si Si O O O Si O O O Si O O Si O Si O O Si Si O O O O O Hf O O O Hf O O O O O O O O O Hf O Hf O O O O O O O Hf O O O O O Hf O Hf O O O Hf O Hf Hf Hf O O O Hf O Hf Hf O O O Hf Hf O Hf O Hf O O Hf O O O Hf O Hf Hf Hf O Hf O O O Tm O O Tm Tm O Tm Tm O O O O Tm Tm O O O Tm O", "tags": "11000011000111110101000110110001100010001001010111000100100101010110100021211122221122221212212211122111121222221212111121122122212211111212211111111111111111111111", "positions_angstrom": [[8.62, 6.468, 12.33], [0.86, 0.997, 9.317], [7.84, 9.416, 5.71], [8.157, 5.403, 7.499], [1.144, 0.239, 5.956], [3.814, 4.537, 5.697], [4.322, 10.009, 9.834], [6.668, 0.827, 9.779], [5.002, 1.686, 6.232], [2.759, 5.348, 6.659], [5.724, 2.92, 5.486], [3.034, 6.744, 13.654], [8.205, 3.87, 12.62], [1.506, 9.822, 15.592], [2.843, 2.965, 17.307], [6.54, 8.722, 10.353], [7.448, 3.324, 9.007], [9.106, 5.002, 11.748], [1.737, 1.59, 8.078], [10.19, 7.611, 18.344], [8.158, 5.497, 5.871], [0.932, 2.723, 5.758], [3.029, 6.828, 6.078], [9.041, 4.92, 10.048], [8.093, 0.251, 13.869], [9.995, 9.21, 8.762], [9.781, 8.626, 10.206], [2.153, 2.417, 11.498], [6.322, 9.556, 6.276], [4.019, 7.942, 6.694], [8.679, 4.283, 8.549], [5.001, 5.496, 10.114], [8.317, 9.191, 13.322], [1.177, 5.092, 6.558], [6.14, 9.698, 7.893], [0.122, 8.522, 5.713], [3.188, 1.156, 11.537], [4.744, 5.787, 8.556], [5.435, 4.437, 5.94], [9.903, 0.354, 8.811], [4.61, 4.146, 10.962], [5.652, 0.36, 5.615], [0.051, 3.935, 6.336], [0.697, 7.871, 12.934], [9.838, 3.474, 7.731], [5.202, 2.891, 10.182], [8.956, 8.503, 7.749], [1.68, 10.298, 10.055], [1.044, 5.428, 16.272], [6.245, 2.245, 9.135], [4.578, 7.365, 8.13], [5.369, 8.294, 5.862], [9.338, 4.465, 5.382], [2.261, 8.089, 13.08], [8.583, 6.984, 5.471], [2.973, 9.179, 6.603], [0.899, 2.173, 10.468], [1.333, 9.26, 6.56], [5.412, 1.902, 7.777], [2.987, 3.832, 11.16], [9.041, 8.372, 6.127], [2.989, 8.915, 11.88], [1.845, 1.586, 6.459], [6.764, 1.069, 13.4], [5.596, 4.886, 7.503], [3.08, 10.173, 10.843], [5.919, 9.885, 9.49], [3.397, 1.702, 6.049], [2.453, 6.137, 16.679], [3.217, 5.222, 8.242], [0.969, 8.95, 8.117], [6.674, 5.241, 5.242], [6.518, 7.91, 23.332], [4.915, 4.334, 17.9], [10.474, 6.171, 23.705], [0.729, 4.449, 17.612], [5.074, 7.632, 19.496], [9.395, 1.091, 13.472], [2.416, 9.667, 23.752], [5.221, 9.659, 23.702], [2.734, 4.412, 21.928], [0.015, 4.423, 21.742], [3.038, 8.446, 19.49], [7.768, 8.224, 17.352], [2.417, 6.162, 23.746], [7.99, 0.913, 21.941], [6.516, 0.91, 23.328], [7.662, 9.664, 23.758], [5.794, 4.232, 19.695], [0.021, 0.914, 21.745], [0.016, 9.227, 15.755], [10.466, 2.675, 23.696], [2.74, 0.912, 21.937], [9.275, 6.116, 20.171], [5.271, 7.904, 21.744], [7.993, 7.917, 21.948], [0.722, 1.24, 19.753], [2.597, 0.864, 19.168], [7.612, 0.471, 18.003], [5.264, 4.409, 21.736], [2.41, 2.666, 23.747], [1.459, 3.162, 19.712], [4.769, 2.726, 16.584], [8.519, 9.807, 20.146], [10.302, 4.403, 19.572], [0.023, 7.928, 21.752], [4.316, 3.336, 14.801], [7.987, 4.418, 21.935], [3.855, 6.161, 22.219], [7.658, 2.664, 23.747], [9.105, 6.167, 22.232], [1.267, 4.416, 23.325], [0.997, 2.503, 16.504], [5.27, 0.906, 21.741], [0.546, 9.736, 19.454], [5.22, 6.155, 23.697], [3.658, 10.075, 18.287], [5.382, 9.769, 19.636], [1.069, 7.803, 19.798], [8.424, 6.554, 18.367], [5.215, 2.662, 23.694], [6.623, 6.3, 19.33], [6.689, 2.935, 15.956], [1.272, 7.917, 23.335], [1.267, 0.916, 23.33], [4.105, 5.934, 20.021], [3.856, 9.663, 22.224], [7.662, 6.16, 23.756], [9.1, 2.667, 22.222], [5.055, 4.288, 12.494], [10.472, 9.675, 23.716], [3.851, 2.663, 22.218], [1.47, 5.806, 19.677], [10.27, 6.261, 15.759], [4.889, 8.221, 17.606], [6.416, 9.564, 16.476], [2.466, 9.306, 16.837], [6.512, 4.411, 23.324], [6.971, 0.526, 19.886], [9.109, 9.667, 22.236], [2.741, 7.915, 21.94], [2.853, 4.38, 18.864], [6.794, 2.551, 19.444], [8.641, 4.571, 18.157], [2.422, 9.087, 14.428], [8.257, 2.516, 17.303], [1.6, 0.919, 15.509], [10.383, 1.392, 17.882], [9.47, 9.649, 17.836], [6.447, 3.072, 13.698], [7.892, 0.007, 15.505], [8.209, 8.295, 11.407], [10.118, 3.026, 13.6], [5.505, 8.599, 15.123], [1.395, 4.216, 15.166], [0.082, 4.686, 12.289], [9.677, 2.86, 15.743], [3.692, 7.711, 15.733], [9.679, 7.663, 14.244], [4.931, 0.627, 17.005], [4.065, 3.177, 20.042], [1.714, 2.699, 13.015], [2.947, 4.451, 13.56], [9.474, 2.604, 20.137]]}, "structure_after_r2SCAN": {"cell_angstrom": [10.5, 10.5, 29.0], "elements": "O Si O O O O O O Si Si O O O Si O O O Si O O Si O O O Si Si O Si Si Si Si O O O O O O Si Si O Si O Si O O O O O Si Si O O O Si O O O Si O O Si O Si O O Si Si O O O O O Hf O O O Hf O O O O O O O O O Hf O Hf O O O O O O O Hf O O O O O Hf O Hf O O O Hf O Hf Hf Hf O O O Hf O Hf Hf O O O Hf Hf O Hf O Hf O O Hf O O O Hf O Hf Hf Hf O Hf O O O Tm O O Tm Tm O Tm Tm O O O O Tm Tm O O O Tm O", "tags": "11000011000111110101000110110001100010001001010111000100100101010110100021211122221122221212212211122111121222221212111121122122212211111212211111111111111111111111", "positions_angstrom": [[8.688, 6.531, 12.299], [0.845, 1.018, 9.312], [7.84, 9.416, 5.71], [8.157, 5.403, 7.499], [1.144, 0.239, 5.956], [3.814, 4.537, 5.697], [4.273, 10.176, 9.638], [6.713, 0.81, 9.765], [5.002, 1.686, 6.232], [2.759, 5.348, 6.659], [5.724, 2.92, 5.486], [3.262, 6.844, 13.544], [8.293, 3.928, 12.515], [1.703, 9.957, 15.361], [3.005, 3.157, 17.137], [6.343, 8.73, 10.372], [7.448, 3.324, 9.007], [9.18, 5.088, 11.671], [1.737, 1.59, 8.078], [10.334, 7.869, 18.089], [8.158, 5.497, 5.871], [0.932, 2.723, 5.758], [3.029, 6.828, 6.078], [9.046, 4.984, 10.004], [8.305, 0.298, 13.761], [9.995, 9.21, 8.762], [9.735, 8.623, 10.199], [2.216, 2.464, 11.43], [6.322, 9.556, 6.276], [4.019, 7.942, 6.694], [8.679, 4.283, 8.549], [5.07, 5.513, 10.092], [8.438, 9.234, 13.227], [1.177, 5.092, 6.558], [6.14, 9.698, 7.893], [0.122, 8.522, 5.713], [3.222, 1.19, 11.482], [4.744, 5.787, 8.556], [5.435, 4.437, 5.94], [9.903, 0.354, 8.811], [4.692, 4.156, 10.904], [5.652, 0.36, 5.615], [0.051, 3.935, 6.336], [0.915, 7.867, 12.742], [9.838, 3.474, 7.731], [5.254, 2.862, 10.192], [8.956, 8.503, 7.749], [1.646, 10.322, 10.069], [1.245, 5.601, 16.122], [6.272, 2.222, 9.114], [4.578, 7.365, 8.13], [5.369, 8.294, 5.862], [9.338, 4.465, 5.382], [2.46, 8.141, 12.912], [8.583, 6.984, 5.471], [2.973, 9.179, 6.603], [0.926, 2.223, 10.448], [1.333, 9.26, 6.56], [5.412, 1.902, 7.777], [3.067, 3.87, 11.087], [9.041, 8.372, 6.127], [3.183, 8.934, 11.704], [1.845, 1.586, 6.459], [6.942, 1.105, 13.392], [5.596, 4.886, 7.503], [3.108, 10.235, 10.731], [5.871, 9.922, 9.454], [3.397, 1.702, 6.049], [2.658, 6.288, 16.571], [3.217, 5.222, 8.242], [0.969, 8.95, 8.117], [6.674, 5.241, 5.242], [6.705, 8.182, 23.107], [5.072, 4.575, 17.686], [10.661, 6.443, 23.48], [0.9, 4.617, 17.437], [5.236, 7.875, 19.29], [9.589, 1.101, 13.261], [2.603, 9.939, 23.528], [5.408, 9.931, 23.477], [2.922, 4.684, 21.704], [0.202, 4.695, 21.517], [3.185, 8.653, 19.252], [7.898, 8.438, 17.148], [2.604, 6.433, 23.522], [8.177, 1.185, 21.716], [6.703, 1.182, 23.104], [7.849, 9.936, 23.534], [5.962, 4.502, 19.465], [0.208, 1.186, 21.52], [0.222, 9.359, 15.508], [10.653, 2.946, 23.471], [2.927, 1.184, 21.712], [9.468, 6.393, 19.954], [5.458, 8.176, 21.519], [8.18, 8.189, 21.723], [0.88, 1.474, 19.516], [2.751, 1.092, 18.936], [7.746, 0.709, 17.805], [5.451, 4.681, 21.511], [2.597, 2.938, 23.522], [1.63, 3.394, 19.535], [4.928, 2.894, 16.449], [8.656, 10.06, 19.953], [10.481, 4.654, 19.357], [0.21, 8.2, 21.528], [4.441, 3.388, 14.664], [8.174, 4.69, 21.711], [4.042, 6.433, 21.994], [7.844, 2.935, 23.522], [9.292, 6.439, 22.007], [1.454, 4.688, 23.1], [1.198, 2.668, 16.276], [5.457, 1.178, 21.516], [0.694, 9.979, 19.186], [5.406, 6.427, 23.472], [3.794, 10.277, 18.08], [5.502, 10.014, 19.458], [1.195, 8.052, 19.55], [8.585, 6.805, 18.161], [5.402, 2.934, 23.47], [6.785, 6.542, 19.134], [6.85, 3.105, 15.806], [1.46, 8.189, 23.11], [1.454, 1.188, 23.105], [4.28, 6.177, 19.809], [4.043, 9.934, 21.999], [7.849, 6.432, 23.532], [9.287, 2.939, 21.997], [5.148, 4.37, 12.42], [10.659, 9.947, 23.491], [4.038, 2.935, 21.993], [1.64, 6.063, 19.441], [10.479, 6.434, 15.618], [5.084, 8.461, 17.4], [6.563, 9.776, 16.272], [2.656, 9.458, 16.612], [6.7, 4.683, 23.099], [7.119, 0.775, 19.67], [9.296, 9.939, 22.011], [2.928, 8.187, 21.716], [3.01, 4.616, 18.648], [6.954, 2.808, 19.227], [8.812, 4.835, 17.946], [2.606, 9.199, 14.211], [8.453, 2.757, 17.143], [1.778, 1.059, 15.315], [10.54, 1.621, 17.656], [9.62, 9.888, 17.478], [6.546, 3.124, 13.587], [8.22, 0.084, 15.417], [8.092, 8.326, 11.33], [10.208, 3.072, 13.408], [5.678, 8.818, 14.906], [1.599, 4.4, 15.03], [0.169, 4.796, 12.175], [9.859, 3.031, 15.541], [3.901, 7.867, 15.547], [9.864, 7.719, 14.021], [5.085, 0.818, 16.815], [4.247, 3.432, 19.842], [1.818, 2.792, 12.948], [3.084, 4.553, 13.419], [9.628, 2.865, 19.904]]}, "notes_on_the_results": {"known_limit": "Where our DFT code holds a lanthanide's 4f shell in the core, it uses pslibrary's PAW files with an added f projector. That projector was set by agreement with VASP, so a repeat in VASP isn't wholly independent. "}, "run_times": ["melt and quench of 2 cells with the learned potential PET-MAD, 64 runs (164 atoms): 2,026 to 4,630 s each on 4 vCPUs (AMD EPYC, Intel Xeon).", "r²SCAN relaxation in our DFT code, 127 runs (164 atoms): 117 to 1,345 s each on 16 vCPUs (AMD EPYC, Intel Xeon).", "HSE06 single point in our DFT code, 4 runs (164 atoms): 503 to 930 s each on 16 vCPUs (AMD EPYC, Intel Xeon)."]}